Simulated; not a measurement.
{"formula": "Si", "space_group": "Fd-3m", "property": "point defect", "of": {"defect": "interstitial Mg"}, "method": {"name": "DD-RSH-CAM supercell at one k-point, with the atoms relaxed from where r²SCAN left them after a search in PBEsol, and corrected for its size, with r²SCAN's changes of energy in a larger supercell of 128 atoms", "program": "VASP 6.6.1, with our DFT code for the band gap and the permittivities, our DFT code for the step to the valence-band top, and pydefect 0.10.1 for the correction", "known_error": "This sort of defect wasn't checked systematically, but donors' levels deeper than 0.1 eV were 0.4 eV from measured ones on average, and anion vacancies' 0.2 eV; those tests had no larger supercell and no relaxation in the hybrid. This method failed a later check on impurities in Si. It missed 2 of 9 measured levels, and we allowed at most a fifth. With each missed one put at a band edge, it was off by 11% of the gap on average, and a guess of mid-gap by 25%. That leaves out 24 more, which it hadn't settled or hadn't been run for. Any check of this hybrid's levels against measurement, here or in the notes, used r²SCAN's step from the supercell's highest filled level to the valence-band top. None was repeated with the hybrid's own step, which is used here. That step is calculated in our DFT code, and is taken to be the same in VASP."}, "notes": ["Charges from +2 to 0 were calculated, in a supercell of 54 atoms whose images lie 11.5 Å apart. There, at one mean-value k-point, away from Γ, VASP relaxed six defect structures with PBEsol, and then, with r²SCAN, the best at each charge that the defect held. A relaxation stops, often at its first step in the second functional, once it is predicted to gain under 4 meV more in the first or 8 meV in the second, and that gain is counted. One that runs out of steps may have up to 50 meV left. The size correction (after Kumagai and Oba) uses a static permittivity of 11.7.", "Only its likeliest places were calculated, so a lower one may have been missed. Only the nearest neighbours are listed, so longer bonds may be left out."], "caution": "Some of these results are doubtful; see the notes after them.", "values": {"host_band_gap_eV": 1.08, "stable_charges": [2, 1, 0], "further_charges_may_be_stable": true, "transition_levels": [{"charges": "+2/+1", "above_valence_band_eV": null, "below_conduction_band_eV": null}, {"charges": "+1/0", "above_valence_band_eV": null, "below_conduction_band_eV": null}]}, "structure": {"origin_choice": 2, "cell": {"a": 5.444}, "sites": [["Si", "8a", 0.125, 0.125, 0.125]], "relaxed_in": "r²SCAN", "starting_structure": "a measured one from the Crystallography Open Database"}, "ground_state": {"method": "r²SCAN", "program": "our DFT code", "energy_above_hull_meV_per_atom": 0, "magnetic_order": "none"}, "notes_on_the_results": {"notes": ["VASP then relaxed the perfect cell and three of the defect's structures in DD-RSH-CAM, on the same lattice. The perfect cell's atoms hardly moved. The valence-band top is the perfect cell's highest level, moved by DD-RSH-CAM's own step from its k-point to the true top, and the gap of 1.1 eV is DD-RSH-CAM's by our DFT code. The step from the perfect cell's highest filled level to the valence-band top is 0.21 eV, by two DD-RSH-CAM runs in our DFT code on r²SCAN's structures: the perfect supercell at its one k-point, and the crystal's own cell on a k-mesh. Having only one k-point shifts that level, usually downwards through the exact exchange, and counting the step from it cancels that error. DD-RSH-CAM's share of exact exchange falls from 100% at short range to 8% at long range, which is the inverse of the crystal's electronic permittivity, and is half way between at 0.4 Å.", "A carrier is widely spread in the hybrid. In so small a cell its exchange with itself and the size correction then make its level too deep, so that isn't settled.", "With r²SCAN, VASP also relaxed the states that are stable or nearly so in a larger supercell, of 128 atoms whose images lie 15.4 Å apart, and corrected them likewise. That changed their energies by −0.06 eV at +2. DD-RSH-CAM wasn't run in that cell, and its energies at those charges are given the same changes.", "As the Fermi level rises through the gap, the defect's charge goes from +2 to +1, then 0. (+2/+1) isn't settled, and came out 0.78 eV above the valence-band top and 0.30 eV below the conduction-band bottom. (+1/0) isn't settled: at a charge of 0, a further electron may well be held like the one before it, but this method can't show by how much. It isn't known whether the defect can turn negative.", "Counting from the valence-band top, the study from r²SCAN's energies, in HSE06's gap of 1.1 eV, has (+2/+1) shallow, about 0.11 eV from the conduction-band bottom by a hydrogen-like model; (+1/0) shallow, about 0.028 eV from the conduction-band bottom by a hydrogen-like model.", "At a charge of +2, it has 10 Si at 2.49 to 2.79 Å. At a charge of +1, with one unpaired electron and 57% of the atoms' spin on one Mg and four Si, it has 10 Si at 2.49 to 2.77 Å.", "The defect's own relaxation in DD-RSH-CAM gained 0.00 eV at +2, 0.00 eV at +1 and 0.01 eV at 0. At a charge of +1 a carrier has a wide orbital, which in so small a cell gains up to 0.16 eV too much by exchange with itself, so it may be bound that much less.", "The following capture's numbers are only for information, and aren't settled, since its level isn't. At a charge of +1 the defect can capture a hole from the valence-band top, which frees 0.78 eV. The atoms then move, by 0.5 amu^½ Å in mass-weighted distance, and give 0.05 eV to phonons, so the emission peaks at 0.73 eV. They relax too little within the cell for the phonons' energy to be told from noise, but by a classical estimate the band is 0.12 eV wide at half its height at 300 K. As it came, that energy is 50 meV, for a Huang–Rhys factor of 1.1, which is only for information. The two states' parabolas cross 2.6 eV up, which is the classical barrier to capture without light. Any error in DD-RSH-CAM's gap passes into these energies.", "These further numbers aren't settled. By DD-RSH-CAM's own states, at +2, +1 and 0, (+1/0) lies 1.06 eV inside the conduction band. The energy of so spread an electron depends on the cell. At its one k-point, the perfect crystal's lowest empty level lies 0.47 eV above the conduction-band bottom, and the electron gains up to 0.16 eV by exchange with itself.", "The functionals r²SCAN, HSE06 and DD-RSH-CAM agree that this defect can turn positive (a donor level), and that it is stable at a charge of +2, +1 and 0. A level counts here however deep it is, and needn't dope the crystal. Further charges may be stable in each. No level has a value in two of them. These results aren't independent: each hybrid starts from r²SCAN's structures and spins and tries no other charge, and r²SCAN takes HSE06's band edges.", "The remaining notes are on the crystal's structure and ground state.", "At its size, the gap in r²SCAN is typically 20 to 40% too narrow, by our tests, and can be under half the real one."]}, "run_times": {"this_property": ["Our DFT code, r²SCAN DFPT permittivity and Born charges with their ground state (2 atoms, 7×7×7 k-mesh, 12×12×12 k-mesh for the density and further k-points of its own for the field's response): 10 s on 4 vCPUs (Intel Xeon).", "Our DFT code, RPA@r²SCAN dielectric matrix at one q-point with its ground state (2 atoms, 2×2×2 k-mesh, 362 empty bands, 150 eV screening cutoff): 2 s on 4 vCPUs (Intel Xeon).", "Our DFT code, DD-RSH-CAM single point (2 atoms, 7×7×7 k-mesh): 3 s on 16 vCPUs (Intel Xeon).", "Our DFT code, DD-RSH-CAM's screened stand-in single point with band energies (2 atoms, 7×7×7 k-mesh, bands at 3 k-points): 5 s on 16 vCPUs (Intel Xeon).", "Our DFT code, r²SCAN single point (2 atoms, 6×6×6 k-mesh): 5 s on 4 vCPUs (Intel Xeon).", "Our DFT code, HSE06 single point with band energies (2 atoms, 7×7×7 k-mesh, bands at 3 k-points): 4 s on 16 vCPUs (Intel Xeon).", "Our DFT code, r²SCAN single point with band energies (2 atoms, 432 k-points, bands at 4 k-points): 5 s on 4 vCPUs (Intel Xeon).", "Our DFT code, r²SCAN DFPT Γ-point phonons, permittivity and Born charges with their ground state (2 atoms, 7×7×7 k-mesh, 12×12×12 k-mesh for the density and further k-points of its own for the field's response): 14 s on 4 vCPUs (Intel Xeon).", "pydefect, finite-size charge corrections, 10 runs: 1 to 4 s each on 4 vCPUs (AMD EPYC), summing to 31 s.", "Our DFT code, DD-RSH-CAM single point of the perfect supercell for the step to the valence-band top (54 atoms, 1 k-point): 23 s on 16 vCPUs (Intel Xeon).", "Our DFT code, DD-RSH-CAM single point with band edges for the step to the valence-band top (2 atoms, 576 k-points): 33 s on 16 vCPUs (Intel Xeon).", "Its runs, timed or not, include those on the perfect crystal, and the semilocal search for the defect's structures."]}}